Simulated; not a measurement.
{"formula": "NiRhP", "space_group": "P4/nmm", "property": "Raman spectrum", "method": {"name": "harmonic modes at Γ, from force constants by perturbation theory in r²SCAN", "program": "The DFT code, with our own scripts for the modes and their symmetries", "known_error": "In our tests on 8 metals, half of 23 measured Raman lines were met within 2.1%, but three were 13 to 15% off."}, "notes": ["Only a few kinds of bond are examined in naming a mode's motion, so it may also stretch others.", "The lines' areas aren't calculated.", "The k-points can move a metal's low modes far: in our tests a denser mesh raised one by half in one metal, and made a large imaginary one real in another."], "caution": "Some of these results are doubtful; see the notes after them.", "structure": {"origin_choice": 2, "cell": {"a": 3.491, "c": 5.833}, "sites": [["Ni", "2a", 0.75, 0.25, 0], ["Rh", "2c", 0.25, 0.25, 0.3682], ["P", "2c", 0.25, 0.25, 0.753]], "relaxed_in": "r²SCAN", "starting_structure": "a calculated one from the Materials Project"}, "values": {"lines_allowed_by_symmetry": 6, "strongest_line_cm-1": null, "strongest_line_percent_of_area": null, "strongest_line_efficiency_1e-9_per_cm_per_sr": null, "total_efficiency_1e-9_per_cm_per_sr": null, "lines": [{"frequency_cm-1": 161, "symmetry": "Eg", "kinetic_energy_and_motion": "Rh 96%"}, {"frequency_cm-1": 173, "symmetry": "B1g", "kinetic_energy_and_motion": "Ni 100%"}, {"frequency_cm-1": 217, "symmetry": "A1g", "kinetic_energy_and_motion": "Rh 99%"}, {"frequency_cm-1": 229, "symmetry": "Eg", "kinetic_energy_and_motion": "P 77%, Ni 21%; stretches Rh–P"}, {"frequency_cm-1": 338, "symmetry": "Eg", "kinetic_energy_and_motion": "Ni 76%, P 23%; stretches Ni–P"}, {"frequency_cm-1": 475, "symmetry": "A1g", "kinetic_energy_and_motion": "P 99%; stretches Rh–P and Ni–P"}], "optical_modes_by_where_symmetry_allows_them": {"Raman": "2A1g + B1g + 3Eg", "infrared": "2A2u + 2Eu"}}, "ground_state": {"method": "r²SCAN", "program": "dft", "energy_above_hull_meV_per_atom": 0, "magnetic_order": "none"}, "notes_on_the_results": {"notes": ["In r²SCAN the crystal has no gap, so any laser would be in resonance.", "A separate calculation of its harmonic spectrum, by frozen waves, found no imaginary mode at its own wavevectors."]}, "run_times": {"this_property": ["r²SCAN DFPT Γ-point phonons with their ground state (6 atoms, 1,210 k-points): 2.6 min on 16 vCPUs (AMD EPYC)."]}}